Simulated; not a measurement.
{"formula": "In2O3", "space_group": "R-3c", "property": "point defect", "of": {"defect": "Zn on In's site"}, "method": {"name": "HSE06 supercell at one k-point, with the atoms held where r²SCAN left them after a search in PBEsol, and corrected for its size", "program": "VASP 6.6.1, with our DFT code for the band gap and the permittivities, and pydefect 0.10.1 for the correction", "known_error": "Only two deep acceptors' levels were checked, which were 0.06 and 0.13 eV deeper than measured."}, "notes": ["Charges from +1 to −1 were calculated, in a supercell of 60 atoms whose images lie 9.7 Å apart. There, at one mean-value k-point, away from Γ, VASP relaxed nine defect structures with PBEsol, and then, with r²SCAN, the best at each charge that the defect held. A relaxation stops, often at its first step in the second functional, once it is predicted to gain under 4 meV more in the first or 8 meV in the second, and that gain is counted. One that runs out of steps may have up to 50 meV left. The size correction (after Kumagai and Oba) uses a static permittivity of 11.1 to 14.0 by axis.", "This Zn has no valence electron left to give once the defect's charge is −1, so at +1 the further holes are on the host's atoms, some of which may have formed a new bond. Only the nearest neighbours are listed, so longer bonds may be left out.", "The remaining notes are on the crystal's structure and ground state.", "The measured crystal that matches it was made under high pressure, and may be only metastable at normal pressure.", "A real form can lie above another if it is made at high pressure or temperature. DFT can also misrank two forms, as r²SCAN puts rutile above anatase, and hcp Co above bcc.", "The gap of an oxide of Zn, Cd, In or tetravalent Sn in r²SCAN is often half the real one."], "caution": "Some of these results are doubtful; see the notes after them.", "values": {"host_band_gap_eV": 2.74, "stable_charges": [1, 0, -1], "transition_levels": [{"charges": "+1/0", "above_valence_band_eV": 0.44, "below_conduction_band_eV": 2.3}, {"charges": "0/-1", "above_valence_band_eV": 0.66, "below_conduction_band_eV": 2.08}]}, "structure": {"cell": {"a": 5.508, "c": 14.561}, "sites": [["In", "12c", 0, 0, 0.143], ["O", "18e", 0.2966, 0, 0.25]], "relaxed_in": "r²SCAN", "starting_structure": "a measured one from the Crystallography Open Database"}, "ground_state": {"method": "r²SCAN", "program": "our DFT code", "energy_above_hull_meV_per_atom": 21, "magnetic_order": "none"}, "notes_on_the_results": {"notes": ["VASP then ran HSE06 on four of the defect's structures and on the perfect cell, with the atoms held. Those are the states that were stable in r²SCAN or might become so, and the hybrid hasn't tested any other charge. The valence-band top is the perfect cell's highest level, moved by r²SCAN's step from its k-point to the true top, and the gap of 2.7 eV is HSE06's by our DFT code.", "As the Fermi level rises through the gap, the defect's charge goes from +1 to 0, then −1. (+1/0) lies 0.44 eV above the valence-band top and 2.30 eV below the conduction-band bottom. (0/−1) lies 0.66 eV above the valence-band top and 2.08 eV below the conduction-band bottom.", "Counting from the valence-band top, the study from r²SCAN's energies, in the same gap, has (0/−1) at 1.17 eV.", "At a charge of −1, it has 6 O at 2.06 to 2.30 Å, where In had 6 O at 2.13 to 2.26 Å. At a charge of 0, with one unpaired electron and 82% of the atoms' spin on four O and one Zn, it has 6 O at 2.02 to 2.25 Å, where In had 6 O at 2.13 to 2.26 Å. At a charge of +1, it has 4 O at 1.89 to 2.03 Å, where In had 6 O at 2.13 to 2.26 Å (of which 2 O are now 2.60 to 2.78 Å away), and lies 0.5 Å off the site, and one O atom has moved 1.5 Å off its site.", "At a charge of +1, HSE06 leaves a force of 1.2 eV/Å, net of any in the perfect cell, on an atom, so that state might gain up to some tenths of an eV by relaxing.", "The charge 0 is stable by only 0.11 eV, which is within this method's error, so it may not be stable at all. In the study in r²SCAN, the last hole at a charge of +1 is bound hardly more deeply, if at all, than one that traps itself in the perfect crystal, which gains 0.34 eV with its self-interaction avoided. So it may belong or pass to the host, and that charge may not be stable. HSE06 often makes so wide a gap too narrow, by a few tenths of an eV or, in the widest, by over 2 eV, so levels may lie further from one edge or both than is given, and one just inside the true gap may be missed.", "The remaining notes are on the crystal's structure and ground state.", "The crystal lies 21 meV per atom above another structure of this formula, a measured one (COD 2310009) in space group Ia-3."]}, "run_times": {"this_property": ["Our DFT code, r²SCAN single point (10 atoms, 4×4×4 k-mesh): 6 s on 4 vCPUs (Intel Xeon Platinum 8488C).", "Our DFT code, HSE06 single point with band energies, 2 runs (10 atoms, 4×4×4 k-mesh, bands at 1 k-point): 9 to 13 s each on 16 vCPUs (AMD EPYC).", "Our DFT code, r²SCAN single point with band energies (10 atoms, 196 k-points, bands at 4 k-points): 11 s on 4 vCPUs (Intel Xeon).", "Our DFT code, r²SCAN DFPT Γ-point phonons, permittivity and Born charges with their ground state (10 atoms, 5×5×5 k-mesh, further k-points of its own for the field's response): 52 s on 4 vCPUs (Intel Xeon 6975P-C).", "pydefect, finite-size charge corrections, 18 runs: 2 to 3 s each on 4 vCPUs, summing to 37 s.", "Its runs, timed or not, include those on the perfect crystal, and the semilocal search for the defect's structures."]}}